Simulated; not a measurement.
{"formula": "NiNb2O6", "space_group": "Pbcn", "property": "lattice thermal conductivity", "of": {"temperature_K": 600}, "method": {"name": "the phonons' Boltzmann equation with three-phonon, four-phonon and isotope scattering but none by spins, and wave-like tunnelling between branches, on forces from r²SCAN+U", "program": "The DFT code, phono3py 4.13 and FourPhonon 1.3, with our own scripts for the force constants", "known_error": "In our test of r²SCAN near 300 K on 7 crystals with such strongly damped phonons, it was typically a factor of 1.4 from the measured value, and mostly too low. None of those was a metal or a magnet, or held hydrogen."}, "notes": ["The conductivity is a mean over directions, for the perfect lattice as it is at 0 K, whether or not that survives to this temperature.", "The force constants were fitted to the forces in 40 randomly displaced supercells, with Born charges found by perturbation theory with PBEsol+U, on the crystal as relaxed in that.", "The forces are those of the ferromagnetic state that was calculated, at 0 K. Heat that the spins carry is left out, and so is their scattering of phonons. That scattering would lower the lattice's part, above all where the spins are disordered. In our test at 300 K, MnF₂, MnO and MnTe, and NiO and Fe₂O₃ with a U, came out at 0.7 to 1.4 times their measured conductivities, but Cr₂O₃ at 3.4 times.", "The strongest bonds set the cubic forces' share, which says little of a loosely held atom.", "The carriers' medians are weighted by the heat that each mode carries, and that of the free path needn't be the product of the other two. These medians follow whichever modes still carry the heat, so more scattering can raise them.", "Branches are counted from the lowest at each wavevector.", "The phonons' mesh has 147 wavevectors, and a listed mode's share of the heat is that of all its equivalent wavevectors together. The modes nearest Γ also stand for the longer waves that the mesh misses, so their shares, and those of the lowest frequencies, depend on the mesh.", "Tunnelling between branches is in the conductivity, and is left out of the shares of the heat and of the medians. Tunnelling isn't calculated again for any figure in grains, with one isotope or without four-phonon scattering.", "The grains' walls are taken to scatter every phonon.", "The heat capacity and the diffusivity too are the vibrations' alone.", "Wavevectors q are in the reciprocal axes of the conventional cell.", "The remaining notes are on the crystal's structure and ground state.", "In our tests on oxides of divalent Mn or Ni, the gap in r²SCAN with a U was mostly too narrow, by up to 1.8 eV.", "r²SCAN+U can choose the wrong magnetic order, or give one to a crystal that really has none."], "caution": "Some of these results are doubtful; see the notes after them.", "structure": {"cell": {"a": 14.085, "b": 5.701, "c": 5.021}, "sites": [["Ni", "4c", 0, 0.1546, 0.25], ["Nb", "8d", 0.1589, 0.3173, 0.7456], ["O", "8d", 0.0787, 0.1155, 0.9109], ["O", "8d", 0.0945, 0.3929, 0.4214], ["O", "8d", 0.2442, 0.3763, 0.0751]], "relaxed_in": "r²SCAN+U (U = 2.4 eV on Ni)", "starting_structure": "a measured one from the Crystallography Open Database"}, "values": {"conductivity_W_per_m_K": 3.5, "conductivity_by_axis_W_per_m_K": {"a": 3.1, "b": 3.1, "c": 4.5}, "isotopically_pure_conductivity_W_per_m_K": 3.6, "conductivity_in_100_nm_grains_W_per_m_K": 3.0, "lattice_thermal_diffusivity_mm2_per_s": 1.0, "isochoric_heat_capacity_MJ_per_m3_K": 3.4, "heat_carriers": {"median_free_path_nm": 17, "median_speed_km_per_s": 3.2, "median_lifetime_ps": 4.0, "percent_of_heat_capacity_that_carries_half_the_heat": 0.62}, "frequency_below_which_heat_is_carried_cm-1": {"50%": 70, "90%": 218}, "percent_of_heat_by_frequency_cm-1": {"0 to 50": 27, "50 to 100": 42, "100 to 150": 13, "150 to 200": 7, "200 to 250": 4, "250 to 300": 2, "300 to 350": 1, "over 350": 5}, "percent_of_heat_by_branch": {"1": 24, "2": 19, "3": 18, "4": 4, "5": 7, "6": 3, "7 to 108": 25}, "modes_that_carry_the_most_heat": [{"branch": 3, "at": "q = (1/3, 0, 0)", "equivalent_wavevectors": 2, "frequency_cm-1": 51, "speed_km_per_s": 6.1, "lifetime_ps": 12, "percent_of_heat": 4.2}, {"branch": 1, "at": "q = (1/3, 0, 1/7)", "equivalent_wavevectors": 4, "frequency_cm-1": 42, "speed_km_per_s": 3.3, "lifetime_ps": 21, "percent_of_heat": 4.0}, {"branch": 1, "at": "q = (1/3, 1/7, 0)", "equivalent_wavevectors": 4, "frequency_cm-1": 36, "speed_km_per_s": 3.1, "lifetime_ps": 26, "percent_of_heat": 3.9}, {"branch": 3, "at": "q = (0, 0, 1/7)", "equivalent_wavevectors": 2, "frequency_cm-1": 66, "speed_km_per_s": 6.4, "lifetime_ps": 7.5, "percent_of_heat": 3.4}, {"branch": 1, "at": "q = (1/3, 1/7, 1/7)", "equivalent_wavevectors": 8, "frequency_cm-1": 50, "speed_km_per_s": 3.3, "lifetime_ps": 9.7, "percent_of_heat": 3.2}, {"branch": 2, "at": "q = (1/3, 0, 0)", "equivalent_wavevectors": 2, "frequency_cm-1": 33, "speed_km_per_s": 4.0, "lifetime_ps": 19, "percent_of_heat": 2.8}, {"branch": 1, "at": "q = (0, 1/7, 1/7)", "equivalent_wavevectors": 4, "frequency_cm-1": 47, "speed_km_per_s": 3.6, "lifetime_ps": 12, "percent_of_heat": 2.6}, {"branch": 3, "at": "q = (0, 1/7, 0)", "equivalent_wavevectors": 2, "frequency_cm-1": 53, "speed_km_per_s": 6.1, "lifetime_ps": 7.6, "percent_of_heat": 2.6}], "heat_capacity_weighted_anharmonic_linewidth_percent_of_frequency": 4.1, "cubic_forces_at_classical_thermal_displacements_percent_of_harmonic": 20, "four_phonon_percent_of_heat_carrying_phonons_scattering": 7, "tunnelling_percent_of_conductivity": 24}, "ground_state": {"method": "r²SCAN+U", "program": "dft", "energy_above_hull_meV_per_atom": 0, "magnetic_order": "ferromagnetic", "kind_of_order_is_decided_in_this_method": false}, "notes_on_the_results": {"notes": ["The conductivity would be 6% higher without four-phonon scattering, and unchanged in the relaxation-time approximation.", "Our own correction for the longest sound waves, which phono3py's mesh samples poorly, gives 14% of the conductivity.", "At 600 K its phonons are strongly damped. Heat then also shifts their frequencies, which is left out, and can change the value by a third or more.", "A separate calculation of its harmonic spectrum, by frozen waves, found no imaginary mode at its own wavevectors.", "The remaining notes are on the crystal's structure and ground state.", "The magnetic order is undecided, since the lowest states are too close to rank with confidence.", "The gap depends on the order: in r²SCAN+U and on the same k-points, another state, with opposed spins and no net moment, has a gap that is 0.15 eV wider."]}, "run_times": {"this_property": ["Drawing of randomly displaced supercells: 2 s on 4 vCPUs (AMD EPYC).", "r²SCAN+U single point, 10 runs (spin-polarised): from 4 s (108 atoms, 4 k-points) to 7 s (180 atoms, 6 k-points) on one H100 GPU, summing to 52 s.", "r²SCAN+U single point, 26 runs (spin-polarised): from 25 s (108 atoms, 3 k-points) to 4.5 min (180 atoms, 6 k-points) on 16 vCPUs, summing to 32 min.", "r²SCAN+U single point, 8 runs (spin-polarised): from 1.7 min to 7.4 min (both of those: 108 atoms, 4 k-points) on 4 vCPUs, summing to 29 min.", "PBEsol+U single point, 2 runs (36 atoms, spin-polarised): 43 s (24 k-points) and 73 s (100 k-points) on 4 vCPUs (Intel Xeon).", "PBEsol+U relaxation (36 atoms, 24 k-points, spin-polarised, 6 steps): 34 s on 4 vCPUs (AMD EPYC 9R45).", "PBEsol+U single point with band energies, 2 runs (36 atoms, 100 k-points, spin-polarised): 85 s (bands at 49 k-points) and 2.2 min (bands at 21 k-points) on 4 vCPUs (Intel Xeon).", "PBEsol+U single point with band energies (36 atoms, 100 k-points, bands at 10 k-points, spin-polarised): 18 s on 16 vCPUs (AMD EPYC).", "PBEsol+U DFPT permittivity and Born charges with their ground state (36 atoms, 24 k-points, 96-point k-mesh for the field's response in a reduced basis, spin-polarised): 3.1 min on one H100 GPU.", "phono3py and FourPhonon, phonon Boltzmann transport with three-phonon scattering and randomly sampled four-phonon processes, after a fit of force constants to given forces (36 atoms, 147 three-phonon q-points): 7.8 min on 16 vCPUs (AMD EPYC).", "Together these used 13 vCPU-hours and 3.9 min of an H100."]}}